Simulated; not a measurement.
{"formula": "YOF", "space_group": "Pnma", "property": "point defect", "of": {"defect": "O vacancy"}, "method": {"name": "r²SCAN supercell at one k-point, searched from several starting structures in PBEsol, corrected for its size, and set against HSE06's band edges", "program": "VASP 6.6.1, with our DFT code for the band edges and the permittivity, and pydefect 0.10.1 for the correction", "known_error": "Seven anion vacancies' levels were 0.6 eV from measured ones on average; formation energies were 0.5 eV off for Schottky and Frenkel pairs, nearly all in halides, and a like calculation of neutral oxygen vacancies was 0.8 eV off."}, "notes": ["Charges from +2 to −4 were calculated, in a supercell of 96 atoms whose images lie 11.0 Å apart. There, at one mean-value k-point, away from Γ, VASP relaxed 17 defect structures with PBEsol, and then, with r²SCAN, the best at each charge that the defect held. A relaxation stops, often at its first step in the second functional, once it is predicted to gain under 4 meV more in the first or 8 meV in the second, and that gain is counted. One that runs out of steps may have up to 50 meV left. The size correction (after Kumagai and Oba) uses a static permittivity of 8.4 to 13.8 by axis.", "The remaining notes are on the crystal's structure and ground state.", "The gap in r²SCAN is typically 20 to 30% too narrow, by our tests."], "caution": "Some of these results are doubtful; see the notes after them.", "structure": {"cell": {"a": 10.961, "b": 3.697, "c": 4.064}, "sites": [["Y", "4c", 0.1014, 0.25, 0.2467], ["O", "4c", 0.0165, 0.25, 0.7449], ["F", "4c", 0.2736, 0.25, 0.5884]], "relaxed_in": "r²SCAN", "starting_structure": "a calculated one from the Alexandria database"}, "values": {"host_band_gap_eV": 6.66, "stable_charges": null, "transition_levels": [{"charges": "+2/+1", "above_valence_band_eV": 3.61, "below_conduction_band_eV": 3.04}, {"charges": "+1/0", "above_valence_band_eV": 4.4, "below_conduction_band_eV": 2.25}, {"charges": "0/-1", "above_valence_band_eV": 5.98, "below_conduction_band_eV": 0.67}, {"charges": "-1/-2", "above_valence_band_eV": null, "below_conduction_band_eV": null}], "formation_energy_with_fermi_level_at_valence_band_top_eV": {"+2": -7.3, "+1": -3.69, "0": 0.71, "-1": 6.7, "-2": null}, "formation_energy_with_fermi_level_in_mid_gap_eV": -0.64, "growth_for_these_energies": {"favours_the_defect": "most", "chemical_potentials_from_elements_at_0_K_eV": {"O": -6.51}, "in_equilibrium_with": ["elemental Y", "solid Y₃O₂F₅ (structure by analogy)"]}, "opposite_growth": {"chemical_potentials_from_elements_at_0_K_eV": {"O": -1.1}, "in_equilibrium_with": ["O₂ gas at 1000 K and 1 bar"], "adds_to_formation_energy_eV": 5.41}, "unpaired_electrons": {"+2": 0, "+1": 1, "0": 0, "-1": 1, "-2": 0}, "capture_of_a_carrier": {"charge_before": 1, "captures": "hole", "zero_phonon_line_eV": 3.61, "relaxation_energy_eV": 1.68, "mean_phonon_energy_meV": 44, "huang_rhys_factor": 37.9, "classical_barrier_to_nonradiative_capture_eV": 0.56, "emission_peak_if_radiative_eV": 1.93, "emission_width_at_300_K_eV": 0.77}}, "ground_state": {"method": "r²SCAN", "program": "our DFT code", "energy_above_hull_meV_per_atom": 19, "magnetic_order": "none"}, "notes_on_the_results": {"notes": ["Aligned by the mean electrostatic potential, HSE06's valence-band top lies 0.73 eV below r²SCAN's, and its conduction-band bottom 0.32 eV above r²SCAN's, whose gap is 5.61 eV with the supercell's settings. Unless it is said below, a deep level stays put while those edges move, so its depth changes by that edge's shift.", "At a charge of +2, its 4 nearest Y (at first 2.23 to 2.26 Å away) move about 0.25 Å outwards. At a charge of +1, with one unpaired electron and 79% of the atoms' spin on four Y, its 4 nearest Y (at first 2.23 to 2.26 Å away) move about 0.1 Å outwards. At a charge of 0, its 4 nearest Y (at first 2.23 to 2.26 Å away) move by under 0.05 Å on average. At a charge of −1, with one unpaired electron and 52% of the atoms' spin on two Y, its 4 nearest Y (at first 2.23 to 2.26 Å away) move about 0.05 Å inwards. At a charge of −3, with one unpaired electron, one F atom nearby moves 1.3 Å, and then has 3 Y at 2.25 to 2.42 Å, 2 F at 2.42 to 2.65 Å and 1 O at 2.71 Å, while 3 other F atoms move 1.1 to 1.3 Å.", "At a charge of +1 the defect can capture a hole from the valence-band top, which frees 3.61 eV. The atoms then move, by 4.5 amu^½ Å in mass-weighted distance, and give 1.68 eV to phonons, so the emission peaks at 1.93 eV. Of that relaxation, 0.44 eV is the correction for the cell's size, mostly for the ions' polarisation beyond it. The motion and its forces are only those within the cell. By the forces that set off that motion, the phonons' mean energy is 44 meV, and so the Huang–Rhys factor is 38. That makes the band 0.64 eV wide at half its height in the cold, and 0.77 eV at 300 K. The two states' parabolas cross 0.56 eV up, which is the classical barrier to capture without light. Any error in HSE06's gap passes into these energies. Stiff modes rule the phonons' mean energy, so the Huang–Rhys factor is a lower bound. The hole is taken from its band's edge, though by this method it first traps itself in this crystal, by 0.75 eV, which would lower the zero-phonon line by as much. In our tests in GaN, this method's emission peaks were 0.15 to 0.9 eV too low.", "At a charge of −3 or −4 the defect has more electrons than its kind usually holds. The extra electrons may be trapped on the host's atoms beside it, and no run shows whether they would be lower if trapped far away.", "At a charge of −3, but for the move of the conduction-band bottom to HSE06's, electrons are bound hardly more deeply than in the perfect crystal, if at all, and may lie on the host. So that charge isn't counted. The closed shell at a charge of −2 came out unstable beside a stable open one, from whose structure it wasn't started. So a lower form or spin of it may have been missed, and its energy and levels aren't settled. With the Fermi level at the conduction-band bottom, F on O's site and a distant vacancy of F together cost 1.1 eV less, so there this vacancy may turn into such a pair. Whether a charge more negative than −2 is stable isn't known, since that turns on an energy that this method can't give.", "These numbers aren't settled, and are only for information. The charges that came out stable are +2, +1, 0, −1, −3 and −4. With the Fermi level at the valence-band top, the formation energy came out at 12.99 eV at a charge of −2, 18.79 eV at −3 and 25.25 eV at −4. Counted from the valence-band top, the runs put the level (−1/−3) at 6.05 eV and the level (−3/−4) at 6.46 eV.", "F₂ and O₂ are taken as no richer than at 1000 K and 1 bar, and all else is at 0 K. With the Fermi level less than 3.69 eV above the valence-band top its energy is below zero, so it would form until it had pushed the Fermi level back.", "By this method, the last electron at a charge of −1 is bound hardly more deeply, if at all, than one that traps itself in the perfect crystal, which gains 0.69 eV with its self-interaction avoided. So it may belong or pass to the host, and that charge may not be stable. Its structure at a charge of −2 isn't described here, and may differ by bonds that are broken or made. Only the nearest neighbours are listed, so longer bonds may be left out. HSE06 often makes so wide a gap too narrow, by a few tenths of an eV or, in the widest, by over 2 eV, so levels may lie further from one edge or both than is given, and one just inside the true gap may be missed. The edges' error also passes into the formation energies of charged states, and of those with a shallow or localised carrier.", "The remaining notes are on the crystal's structure and ground state.", "The crystal lies 19 meV per atom above another structure of this formula, a measured one (COD 2106385) in space group R-3m."]}, "run_times": {"this_property": ["Our DFT code, r²SCAN single point (12 atoms, 60 k-points): 7 s on 4 vCPUs (AMD EPYC).", "Our DFT code, HSE06 single point (12 atoms, 36 k-points): 25 s on 16 vCPUs (AMD EPYC).", "Our DFT code, r²SCAN single point with band energies (12 atoms, 120 k-points, bands at 4 k-points): 13 s on 4 vCPUs (AMD EPYC).", "Our DFT code, r²SCAN DFPT Γ-point phonons, permittivity and Born charges with their ground state (12 atoms, 60 k-points, further k-points of its own for the field's response): 19 s on 16 vCPUs (AMD EPYC).", "pydefect, finite-size charge corrections, 23 runs: 2 to 3 s each on 4 vCPUs, summing to 49 s.", "Its runs, timed or not, include those on the perfect crystal, and any on an element, but not those behind its hull of competing phases."]}}